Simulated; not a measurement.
{"formula": "Rb2Pt(CO3)2", "space_group": "C2/m", "property": "electric field gradients and quadrupole couplings", "method": {"name": "r²SCAN", "program": "dft", "known_error": "In our tests on 74 crystals, 83 quadrupole couplings of various elements lay typically 10% from the measured ones, and within 25% four times in five, though small ones can be far off."}, "notes": ["The gradients are for atoms at rest. Vzz is the tensor's principal value of largest size. A coupling is the size of eQVzz/h, for the isotope's tabulated quadrupole moment Q (Stone, IAEA, INDC(NDS)-0833, 2021). A site's number counts its element's sites in the structure's order.", "Spin–orbit coupling is left out, which can move the gradients at and beside Pt. In our tests it moved some heavy elements' by next to nothing, and Bi's in Bi₂Se₃ by over half.", "The remaining notes are on the crystal's structure and ground state.", "In our tests on compounds of Rh, Ir, Pd, Pt or Au with oxygen or a halogen, the gap in r²SCAN was typically 30 to 50% narrower than HSE06's, which may itself be too wide."], "caution": "Some of these results are doubtful; see the notes after them.", "structure": {"cell": {"a": 12.024, "b": 5.055, "c": 6.348, "beta": 116.38}, "sites": [["Rb", "4i", 0.1934, 0, 0.7079], ["Pt", "2a", 0, 0, 0], ["C", "4i", 0.4984, 0, 0.7766], ["O", "4i", 0.3899, 0, 0.1761], ["O", "8j", 0.0677, 0.2823, 0.2541]], "relaxed_in": "r²SCAN", "starting_structure": "a calculated one from the Alexandria database"}, "values": {"sites": {"Rb": {"Vzz_1e21_V_per_m2": 1.33, "asymmetry": 0.52, "Vzz_axis": "at 78° to its shortest bond (to O)", "isotope": "87Rb", "quadrupole_coupling_size_MHz": 4.3, "highest_NQR_line_MHz": 2.25}, "Pt": {"Vzz_1e21_V_per_m2": null}, "C": {"Vzz_1e21_V_per_m2": 2.9, "asymmetry": 0.45}, "O1": {"Vzz_1e21_V_per_m2": -13.5, "asymmetry": 0.55, "isotope": "17O", "quadrupole_coupling_size_MHz": 8.35, "highest_NQR_line_MHz": 2.38}, "O2": {"Vzz_1e21_V_per_m2": -13.9, "asymmetry": 0.99, "isotope": "17O", "quadrupole_coupling_size_MHz": 8.62, "highest_NQR_line_MHz": 2.28}}}, "ground_state": {"method": "r²SCAN", "program": "dft", "energy_above_hull_meV_per_atom": 21, "magnetic_order": "none"}, "notes_on_the_results": {"notes": ["In 10²¹ V/m², Vzz comes out as −14.4 (asymmetry 0.24) at Pt. That isn't given as a value, since it's what is left of large parts that cancel, on which our codes have disagreed.", "Where the asymmetry is near 1, Vzz's sign and axis say little."]}, "run_times": {"this_property": ["r²SCAN single point with electric field gradients (11 atoms, 240 k-points): 18 s on 4 vCPUs (Intel Xeon)."]}}